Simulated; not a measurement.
{"conductor": "NiAl (CsCl type)", "boundary": "Σ3 (111)[1-10] symmetric tilt boundary", "disorientation_deg": 60.0, "guest": "H as an interstitial", "series": ["The resistance that guests add to the Σ3 (111)[1-10] symmetric tilt boundary of NiAl (CsCl type)", "The resistance that H adds to conductors' grain boundaries"], "method": "Landauer transmission at zero bias between two semi-infinite perfect crystals, from plane-wave PAW DFT in our DFT code, in r²SCAN, PBEsol and LAK (the meta-GGA of Lebeda, Aschebrock and Kümmel), all on one structure. The junction's potential comes from a slab of 62 atoms, with about 15 Å or more of each crystal, k-points that span 38 Å or more, a Gaussian smearing of 0.1 eV and no search for lower electronic states. Each crystal's potential comes from a bulk run of its own. The plane waves fade out smoothly around 510 eV in r²SCAN, 480 eV in PBEsol and 570 eV in LAK. The conductance per area, G, is averaged over the electrons' energies at 300 K, with the atoms at rest, and is summed over 1,231 inequivalent k-points in r²SCAN, which the program refined. With G₁ and G₂ the perfect crystals' ballistic conductances, the specific resistance is 1/G − (1/G₁ + 1/G₂)/2, a formula that takes the arriving electrons' directions to be randomised. 1 fΩ m² is 10⁻¹⁵ Ω m². Those sizes and methods are of the cell with 7.04 guests per nm². The clean boundary has the same cutoffs, in its own repeat.", "structure_found_by": "The clean boundary is flat, ordered and at 0 K. 665 trials on interatomic potentials, ranked by the learned potential PET-MAD, proposed its forms, at the crystal's own composition. r²SCAN relaxed the best in a periodic bicrystal, whose boundaries are about 14 Å apart, and this is the lowest that ended soundly, or the simplest that ties with it. It was then set between two perfect crystals at r²SCAN's lattice, which were held at the offset of that bicrystal's grains, and r²SCAN relaxed the 21 Å between them again, in a slab with about 7 Å or more of each. At 1.76 guests per nm², a learned potential proposed the guest's sites, r²SCAN relaxed 4 of them, and the lowest sound one was taken. Each denser cell starts from that site in a smaller repeat, with no new search, so it needn't be the lowest form at its coverage, and whether it would form wasn't calculated. Every cell was relaxed as a bicrystal with guests at one of its two boundaries, whose grains could part and slide, and then between perfect crystals as the clean one was. The guests are an ordered array, and not a random one. The dilute guest had no moment over 0.1 μB, so no cell has spin.", "tests": "On 15 ordered grain boundaries in 11 conductors, 25 Å of each crystal in the slab changed the resistance by at most 0.5%. Relaxing a region about 10 Å thicker around each of those boundaries changed its resistance by at most 2%. As a second code, SIESTA with TBtrans repeated 200 of our smaller ordered boundaries in PBEsol, on the same structures and by the same formula. Of those, 95 had a guest, and 183 were drawn at random. It gave no result on 2 more. Our DFT code's whole resistance differed from SIESTA's by a median 1.3%, and by at most 20%. In seven null tests, in which the guest was the host's own atom in a shaken supercell, the resistance came within 1.5% of the clean boundary's, and our margin for a real change is twice that. Without the refined run, what the guests add in the main method moved by a median 0.2% of the clean boundary's resistance, and by at most 3%, in 51 cells of 19 cases. A null test at copper's coherent twin was then 3.6% off, so without that run the margin is 7% at a boundary that reflects under a tenth.", "lab_check": "We found no usable measurement of what a known amount of an impurity adds to a boundary's resistance. On elemental metals' clean boundaries this method missed its lab check, as in earlier studies, since real polycrystals resisted up to several times as much.", "the_dilute_site": {"about": "In r²SCAN, PBEsol and RPBE, on r²SCAN's structures, scaled to each method's lattice, at a fixed length and at 0 K. A negative energy favours the boundary over the guest's lowest such site in the bulk. In 20 tests, twice the area moved such an energy by about 0.04 eV on average (3 to 6% of the mean size), and by 0.2 eV at most. The lab check above isn't of these energies.", "sort": "an added atom", "distance_from_the_boundary's_plane_A": 0.0, "segregation_energy_eV": {"r²SCAN": -0.66, "PBEsol": -0.61, "RPBE": -0.6}}, "by_coverage": [{"guests_per_nm2": 1.76, "guests'_spacing_along_their_rows_and_between_those_A": [8.1, 7.0], "doubts": ["Some of these results are doubtful; see the notes after them."], "results": {"r²SCAN": {"specific_resistance_fOhm_m2": 0.705, "conductance_per_fOhm_m2": 0.6132, "perfect_crystal's_ballistic_conductance_per_fOhm_m2": 1.08, "percent_of_channels_reflected": 43.2, "program's_estimate_of_the_k_sum's_error_in_the_conductance_percent": 0.7}, "PBEsol": {"specific_resistance_fOhm_m2": 0.685, "conductance_per_fOhm_m2": 0.6222, "perfect_crystal's_ballistic_conductance_per_fOhm_m2": 1.08, "percent_of_channels_reflected": 42.6, "program's_estimate_of_the_k_sum's_error_in_the_conductance_percent": 0.7}, "LAK": {"specific_resistance_fOhm_m2": 0.722, "conductance_per_fOhm_m2": 0.6062, "perfect_crystal's_ballistic_conductance_per_fOhm_m2": 1.08, "percent_of_channels_reflected": 43.8, "program's_estimate_of_the_k_sum's_error_in_the_conductance_percent": 0.7}}, "clean_boundary's_specific_resistance_fOhm_m2": {"r²SCAN": 0.7, "PBEsol": 0.679, "LAK": 0.718}, "added_resistance_fOhm_m2": {"r²SCAN": 0.006, "PBEsol": 0.006, "LAK": 0.004}, "added_as_percent_of_the_clean": {"r²SCAN": 1, "PBEsol": 1, "LAK": 1}, "agreement": "The change is within our margin of 3% in every method.", "in_r²SCAN": {"guest's_neighbours_within_1.25_times_its_shortest_bonds_A": {"Ni": [1.59, 1.59]}, "widening_over_the_clean_boundary_A": 0.04, "grains'_slide_from_the_start_A": 0.0, "largest_change_in_a_distance_under_3.5_A_from_the_start_A": 0.01, "guest's_Bader_charge_e": -0.56}, "notes_on_the_results": {"doubts": ["In r²SCAN and PBEsol and LAK this cell or the clean one lacks the second, refined self-consistent run, so their difference is less sure."]}}, {"guests_per_nm2": 3.52, "guests'_spacing_along_their_rows_and_between_those_A": [4.0, 7.0], "doubts": ["Some of these results are doubtful; see the notes after them."], "results": {"r²SCAN": {"specific_resistance_fOhm_m2": 0.73, "conductance_per_fOhm_m2": 0.6042, "perfect_crystal's_ballistic_conductance_per_fOhm_m2": 1.08, "percent_of_channels_reflected": 44.1, "program's_estimate_of_the_k_sum's_error_in_the_conductance_percent": 0.7}, "PBEsol": {"specific_resistance_fOhm_m2": 0.703, "conductance_per_fOhm_m2": 0.6151, "perfect_crystal's_ballistic_conductance_per_fOhm_m2": 1.08, "percent_of_channels_reflected": 43.3, "program's_estimate_of_the_k_sum's_error_in_the_conductance_percent": 0.6}, "LAK": {"specific_resistance_fOhm_m2": 0.749, "conductance_per_fOhm_m2": 0.5967, "perfect_crystal's_ballistic_conductance_per_fOhm_m2": 1.08, "percent_of_channels_reflected": 44.7, "program's_estimate_of_the_k_sum's_error_in_the_conductance_percent": 0.7}}, "clean_boundary's_specific_resistance_fOhm_m2": {"r²SCAN": 0.7, "PBEsol": 0.679, "LAK": 0.718}, "added_resistance_fOhm_m2": {"r²SCAN": 0.03, "PBEsol": 0.024, "LAK": 0.031}, "added_as_percent_of_the_clean": {"r²SCAN": 4, "PBEsol": 4, "LAK": 4}, "agreement": "All 3 methods with a value have it raise the resistance, by 4%.", "in_r²SCAN": {"guest's_neighbours_within_1.25_times_its_shortest_bonds_A": {"Ni": [1.59, 1.59]}, "widening_over_the_clean_boundary_A": 0.09, "grains'_slide_from_the_start_A": 0.0, "largest_change_in_a_distance_under_3.5_A_from_the_start_A": 0.07, "guest's_Bader_charge_e": -0.56}, "notes_on_the_results": {"doubts": ["In r²SCAN and PBEsol and LAK this cell or the clean one lacks the second, refined self-consistent run, so their difference is less sure."]}}, {"guests_per_nm2": 7.04, "guests'_spacing_along_their_rows_and_between_those_A": [4.0, 3.5], "doubts": ["Some of these results are doubtful; see the notes after them."], "results": {"r²SCAN": {"specific_resistance_fOhm_m2": 0.782, "conductance_per_fOhm_m2": 0.5856, "perfect_crystal's_ballistic_conductance_per_fOhm_m2": 1.08, "percent_of_channels_reflected": 45.8, "program's_estimate_of_the_k_sum's_error_in_the_conductance_percent": 0.6}, "PBEsol": {"specific_resistance_fOhm_m2": 0.757, "conductance_per_fOhm_m2": 0.5953, "perfect_crystal's_ballistic_conductance_per_fOhm_m2": 1.08, "percent_of_channels_reflected": 45.1, "program's_estimate_of_the_k_sum's_error_in_the_conductance_percent": 0.6}, "LAK": {"specific_resistance_fOhm_m2": 0.796, "conductance_per_fOhm_m2": 0.5801, "perfect_crystal's_ballistic_conductance_per_fOhm_m2": 1.08, "percent_of_channels_reflected": 46.2, "program's_estimate_of_the_k_sum's_error_in_the_conductance_percent": 0.5}}, "clean_boundary's_specific_resistance_fOhm_m2": {"r²SCAN": 0.7, "PBEsol": 0.679, "LAK": 0.718}, "added_resistance_fOhm_m2": {"r²SCAN": 0.082, "PBEsol": 0.078, "LAK": 0.078}, "added_as_percent_of_the_clean": {"r²SCAN": 12, "PBEsol": 11, "LAK": 11}, "agreement": "All 3 methods with a value have it raise the resistance, by 11% to 12%.", "in_r²SCAN": {"guest's_neighbours_within_1.25_times_its_shortest_bonds_A": {"Ni": [1.59, 1.59]}, "widening_over_the_clean_boundary_A": 0.16, "grains'_slide_from_the_start_A": 0.01, "largest_change_in_a_distance_under_3.5_A_from_the_start_A": 0.11, "guest's_Bader_charge_e": -0.62}, "notes_on_the_results": {"doubts": ["In r²SCAN and PBEsol and LAK this cell or the clean one lacks the second, refined self-consistent run, so their difference is less sure."]}}], "the_boundary": {"about": "In r²SCAN, for the clean boundary in the periodic bicrystal. A bond joins unlike atoms within 3.1 Å. An atom is disturbed if its neighbours lie, as a root mean square, over a tenth of the shortest bond from their places in either grain.", "lattice_constants_A": [2.864, 2.864, 2.864], "energy_J_m2": 0.834, "excess_volume_A3_per_A2": 0.34, "repeat's_area_A2": 14.2, "the_boundary's_plane_is": "a mirror", "disturbed_atoms_per_nm2": 35.2, "net_bonds_missing_per_nm2": 14.1, "shortest_distances_A": {"bicrystal": {"Al–Al": 2.83, "Al–Ni": 2.34, "Ni–Ni": 2.36}, "bulk": {"Al–Al": 2.86, "Al–Ni": 2.48, "Ni–Ni": 2.86}}}, "structure_at_7.04_guests_per_nm2": {"guest's_place_among_the_atoms_between_counted_from_0": 13, "repeat_in_the_plane_A": [[4.05, 0.0, 0.0], [2.025, 3.5074, 0.0]], "lower_crystal": {"fills_the_heights_below_A": 3.064, "vectors_A": [[-2.025, 3.5074, 0.0], [-4.05, 0.0, 0.0], [-2.025, 1.1691, 1.6534]], "atoms_A": [["Ni", 3.037, 1.759, 4.304], ["Al", 3.037, 1.759, 6.784]]}, "atoms_between_A": [["Al", 5.062, 2.929, 3.473], ["Ni", 3.037, 1.76, 4.306], ["Al", 1.012, 0.591, 5.125], ["Ni", 5.061, 2.929, 5.953], ["Al", 3.035, 1.761, 6.784], ["Ni", 1.008, 0.593, 7.59], ["Al", 5.059, 2.931, 8.456], ["Ni", 3.031, 1.763, 9.25], ["Al", 1.009, 0.593, 10.048], ["Ni", 5.06, 2.931, 11.033], ["Al", 3.038, 1.76, 11.729], ["Ni", 1.053, 0.568, 12.422], ["Al", 5.064, 2.929, 13.649], ["H", 4.22, 1.078, 13.649], ["Ni", 1.054, 0.569, 14.875], ["Al", 3.038, 1.761, 15.569], ["Ni", 5.061, 2.931, 16.265], ["Al", 1.01, 0.594, 17.249], ["Ni", 3.033, 1.764, 18.047], ["Al", 5.06, 2.932, 18.842], ["Ni", 1.01, 0.594, 19.708], ["Al", 3.036, 1.762, 20.513], ["Ni", 5.062, 2.931, 21.345], ["Al", 1.013, 0.592, 22.172], ["Ni", 3.038, 1.761, 22.992], ["Al", 5.063, 2.93, 23.825]], "upper_crystal": {"fills_the_heights_above_A": 24.234, "vectors_A": [[2.025, -3.5074, 0.0], [4.05, 0.0, 0.0], [2.025, -1.1691, 1.6534]], "atoms_A": [["Ni", 3.039, 1.761, 18.033], ["Al", 3.039, 1.761, 20.513]]}}, "run_times": ["r²SCAN relaxation between two leads, in our DFT code, 2 runs (41 to 42 atoms): 14 to 46 s each on 16 vCPUs (AMD EPYC).", "r²SCAN relaxation of a bicrystal and its third vector, in our DFT code, 2 runs (128 to 129 atoms): 30 to 158 s each on 32 vCPUs (Intel Xeon).", "r²SCAN relaxation between two leads, in our DFT code, 2 runs (83 to 165 atoms): 51 to 314 s each on 32 vCPUs (AMD EPYC, AMD EPYC 9755).", "r²SCAN transmission in our DFT code, 2 runs (123 to 245 atoms): 105 to 259 s each on one H100.", "PBEsol transmission in our DFT code, 2 runs (123 to 245 atoms): 91 to 254 s each on one H100.", "LAK transmission in our DFT code, 2 runs (123 to 245 atoms): 191 to 270 s each on one H100.", "r²SCAN transmission in our DFT code, 2 runs (61 to 62 atoms): 148 to 1,364 s each on 16 vCPUs (AMD EPYC 9755, Intel Xeon 6975P-C).", "PBEsol transmission in our DFT code, 2 runs (61 to 62 atoms): 91 to 1,253 s each on 16 vCPUs (AMD EPYC 9755, AMD EPYC 9R45).", "LAK transmission in our DFT code, 2 runs (61 to 62 atoms): 148 to 1,302 s each on 16 vCPUs (AMD EPYC, Intel Xeon 6975P-C).", "r²SCAN relaxation of a bicrystal and its third vector, in our DFT code, 4 runs (32 to 65 atoms): 7 to 181 s each on 16 vCPUs (AMD EPYC, Intel Xeon)."]}